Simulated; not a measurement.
{"formula": "TlCdPuBr6", "space_group": "P-31c", "property": "orbital make-up of the electronic states", "method": {"name": "r²SCAN+U (U = 1 eV on Pu), with Löwdin's projections of the states", "program": "dft", "known_error": "We haven't tested it with a U on an f shell, and without a U another choice of orbitals often changes a share by 10 to 60% of itself, and typically moves a centre by 0.1 eV, or by 0.3 for an early metal's d and 0.7 for a metal's p."}, "notes": ["The DFT code projects the states on free atoms' orbitals, made orthogonal by Löwdin's method, and our own script averages over energy, so counts and shares are approximate.", "A shell's centre is the mean energy of the middle 80% of its filled states, over all its element's atoms, and its marks are the means around their 10% and 90% points. Its count includes its share of the bonds, so a formally empty shell has one too.", "In our tests against measurement (in arXiv:1505.05245 and arXiv:2007.11150), r²SCAN put the d states of Zn and Cd 1.6 to 3.2 eV too high.", "Energies are from the valence-band top, and states are counted down to −12 eV, or −17 for Tl 6s, Tl 6p, Cd 4d, Pu 6d and Br 4p. A shell may have gaps between its marks, so its centre is a mean and needn't be a level. Weight in a distant band can pull a mark far out, and the centre too.", "The U lowers the filled states of the shell that it acts on and raises the empty ones, so these figures depend on its size.", "In reality the 5f states of Pu are much changed by spin–orbit coupling and by correlation, which are left out, so their figures are only a rough guide.", "The shares of the highest filled and the lowest empty state are means over any states that are degenerate with them. Those within 0.3 eV can differ, since a flatter band nearby can outweigh that state.", "The rest of the states lies in shells that aren't named, such as most elements' outer s, or in no orbital, as between the atoms. Most metals' empty p shells aren't projected on, so their neighbours' counts and shares take in part of that weight.", "The d shell of Pu is wide enough to take in part of the neighbours' states, so its weight in the filled states can be too high.", "These states are calculated without spin–orbit coupling, which would split Br 4p and Tl 6p.", "The remaining notes are on the crystal's structure and ground state.", "With spin–orbit coupling a gap in r²SCAN+U is usually too narrow, so it needn't be nearer the real one than the gap without.", "r²SCAN+U can choose the wrong magnetic order, or give one to a crystal that really has none."], "caution": "The crystal's structure or ground state is in some doubt; see the notes after the results.", "values": {"filled_shells": {"Tl 6s": {"electrons_per_atom": 2.0, "centre_eV": -3.68, "lower_mark_eV": -4.7, "upper_mark_eV": -0.8}, "Tl 6p": {"electrons_per_atom": 0.7, "centre_eV": null, "lower_mark_eV": null, "upper_mark_eV": -1.4}, "Cd 4d": {"electrons_per_atom": 10.0, "centre_eV": -7.74, "lower_mark_eV": -7.8, "upper_mark_eV": -7.7}, "Pu 6d": {"electrons_per_atom": 1.8, "centre_eV": null, "lower_mark_eV": null, "upper_mark_eV": -1.6}, "Pu 5f": {"electrons_per_atom": 5.2, "centre_eV": -0.57, "lower_mark_eV": -1.8, "upper_mark_eV": 0.0}, "Br 4p": {"electrons_per_atom": 5.4, "centre_eV": -1.95, "lower_mark_eV": -3.3, "upper_mark_eV": -1.0}}, "shares_within_0.3_eV_of_the_valence_band_top_percent": {"Pu 5f": 85, "Br 4p": 13, "Tl 6s": 1, "the rest": 1}, "shares_within_0.3_eV_of_the_conduction_band_bottom_percent": {"Pu 5f": 92, "Br 4p": 6, "the rest": 1}, "shares_of_the_highest_filled_state_percent": {"Pu 5f": 93, "Br 4p": 6, "the rest": 1}, "shares_of_the_lowest_empty_state_percent": {"Pu 5f": 93, "Br 4p": 4, "Pu 6d": 1, "the rest": 2}, "other_spins_edge_below_the_valence_band_top_eV": 0.48, "other_spins_edge_above_the_conduction_band_bottom_eV": 1.16, "top_and_bottom_have_opposite_spins": false}, "structure": {"cell": {"a": 7.348, "c": 14.271}, "sites": [["Tl", "2b", 0, 0, 0], ["Cd", "2c", "1/3", "2/3", 0.25], ["Pu", "2d", "2/3", "1/3", 0.25], ["Br", "12i", 0.0106, 0.3724, 0.1362]], "relaxed_in": "r²SCAN+U (U = 1 eV on Pu)", "starting_structure": "a calculated one from the Alexandria database"}, "ground_state": {"method": "r²SCAN+U", "program": "dft", "energy_above_hull_meV_per_atom": 31, "magnetic_order": "ferromagnetic", "kind_of_order_is_decided_in_this_method": false}, "notes_on_the_results": {"notes": ["Part of Tl 6p lies far down, among the s bands, which pull its lower mark down to −14.2 eV, and can pull its centre too, which comes out at −4.33 eV, so neither is given as a value.", "Part of Pu 6d lies far down, among the s bands, which pull its lower mark down to −14.3 eV, and can pull its centre too, which comes out at −4.69 eV, so neither is given as a value.", "The remaining notes are on the crystal's structure and ground state.", "The ground state's moments on plutonium are the spins alone, without the orbital moments that spin–orbit coupling brings. The real moments on plutonium, and their order, may be quite different, or they may vanish.", "The magnetic order is undecided, since the lowest states are too close to rank with confidence. The spins lie 7.3 Å or more apart and hardly couple, so they would be paramagnetic at all but the lowest temperatures.", "An order of the f orbitals strains the crystal by up to 0.3% and shifts atoms by up to 0.02 Å, which is averaged out in the structure that is given.", "The electrons with a U may settle in several states, and this is the lowest that a search found in this cell."]}, "run_times": {"this_property": ["r²SCAN+U single point with density of states (18 atoms, 48 k-points, 324-point k-mesh for the density of states, spin-polarised): 75 s on 16 vCPUs (AMD EPYC)."]}}